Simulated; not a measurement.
{"formula": "Tl2TeBr2Cl4", "space_group": "I4/m", "property": "orbital make-up of the electronic states", "method": {"name": "r²SCAN+rVV10, with Löwdin's projections of the states", "program": "our DFT code", "known_error": "In our tests on 61 crystals, our DFT code and VASP agreed within 0.05 eV on a centre and 1 point on a share nine times in ten, but another choice of orbitals often changes a share by 10 to 60% of itself, and typically moves a centre by 0.1 eV, or by 0.3 for an early metal's d and 0.7 for a metal's p."}, "notes": ["Our DFT code projects the states on free atoms' orbitals, made orthogonal by Löwdin's method, and our own script averages over energy, so counts and shares are approximate.", "A shell's centre is the mean energy of the middle 80% of its filled states, over all its element's atoms, and its marks are the means around their 10% and 90% points. Its count includes its share of the bonds, so a formally empty shell has one too.", "Energies are from the valence-band top, and states are counted down to −17 eV. A shell may have gaps between its marks, so its centre is a mean and needn't be a level. Weight in a distant band can pull a mark far out, and the centre too.", "The shares of the highest filled and the lowest empty state are means over any states that are degenerate with them. Those within 0.3 eV can differ, since a flatter band nearby can outweigh that state.", "The rest of the states lies in shells that aren't named, such as most elements' outer s, or in no orbital, as between the atoms.", "These states are calculated without spin–orbit coupling, which would split Br 4p, Te 5p and Tl 6p.", "The remaining notes are on the crystal's structure and ground state.", "Without spin–orbit coupling, the gap in r²SCAN+rVV10 of a halide of Tl or Pb is typically about 10% too narrow.", "With spin–orbit coupling a gap in r²SCAN+rVV10 is usually too narrow, so it needn't be nearer the real one than the gap without."], "structure": {"cell": {"a": 7.033, "c": 10.691}, "sites": [["Tl", "4d", 0, 0.5, 0.25], ["Te", "2a", 0, 0, 0], ["Br", "4e", 0, 0, 0.2544], ["Cl", "8h", 0.1994, 0.3017, 0]], "relaxed_in": "r²SCAN+rVV10", "starting_structure": "a calculated one, made by putting other elements into a structure from the Materials Project or the Crystallography Open Database and relaxing it with the learned potential PET-OMat"}, "values": {"filled_shells": {"Tl 6s": {"electrons_per_atom": 2.0, "centre_eV": -3.5, "lower_mark_eV": -4.8, "upper_mark_eV": -1.0}, "Tl 6p": {"electrons_per_atom": 0.7, "centre_eV": null, "lower_mark_eV": null, "upper_mark_eV": -1.6}, "Te 5s": {"electrons_per_atom": 2.0, "centre_eV": -10.66, "lower_mark_eV": -15.8, "upper_mark_eV": -0.5}, "Te 5p": {"electrons_per_atom": 2.7, "centre_eV": null, "lower_mark_eV": null, "upper_mark_eV": -4.2}, "Br 4p": {"electrons_per_atom": 5.3, "centre_eV": -1.94, "lower_mark_eV": -4.4, "upper_mark_eV": -0.8}, "Cl 3p": {"electrons_per_atom": 5.4, "centre_eV": -2.28, "lower_mark_eV": -4.7, "upper_mark_eV": -1.1}}, "shares_within_0.3_eV_of_the_valence_band_top_percent": {"Cl 3p": 50, "Br 4p": 32, "Te 5s": 16, "Tl 6s": 2, "the rest": 1}, "shares_within_0.3_eV_of_the_conduction_band_bottom_percent": {"Te 5p": 51, "Br 4p": 30, "Cl 3p": 9, "Tl 6p": 3, "the rest": 7}, "shares_of_the_highest_filled_state_percent": {"Cl 3p": 44, "Br 4p": 38, "Te 5s": 17}, "shares_of_the_lowest_empty_state_percent": {"Te 5p": 52, "Br 4p": 22, "Cl 3p": 14, "Tl 6p": 3, "the rest": 9}}, "ground_state": {"method": "r²SCAN+rVV10", "program": "our DFT code", "energy_above_hull_meV_per_atom": 0, "magnetic_order": "none"}, "notes_on_the_results": {"notes": ["Part of Tl 6p lies far down, among the s bands, which pull its lower mark down to −15.2 eV, and can pull its centre too, which comes out at −5.12 eV, so neither is given as a value.", "Part of Te 5p lies far down, among the s bands, which pull its lower mark down to −14.1 eV, and can pull its centre too, which comes out at −5.70 eV, so neither is given as a value."]}, "run_times": {"this_property": ["Our DFT code, r²SCAN+rVV10 single point with density of states (9 atoms, 5×5×5 k-mesh, 11×11×11 k-mesh for the density of states): 24 s on 16 vCPUs (Intel Xeon)."]}}